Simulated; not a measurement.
{"step": "Al(CH3)Br2* → AlBr2* + CH3*", "face": "Al₃Ti(110)", "about": "Part of a network of reactions for the thermal atomic layer deposition of Al3Ti on itself. The slab was cut from the crystal at rev-vdW-DF2's lattice (a = 3.833, c = 8.610 Å), and is 8.1 Å thick, with its lowest 57% of atoms held and Al outermost. In rev-vdW-DF2 it had the lowest surface energy of 23 endings of 9 low-index faces that aren't polar, each in its smallest cell, at chemical potentials midway between those of the film's equilibria with its two neighbouring solids. In rev-vdW-DF2's tests of this slab with Cl, CO and an adatom, a finer k-mesh than the energies' moved an energy of adsorption by up to 0.03 eV (1.9%), a wider cell (where the site was the same) by 0.007 eV (0.5%), and more held layers by 0.07 eV (4.5%), where the percentages are of those energies' mean size.", "method": "Plane-wave PAW DFT in our DFT code. rev-vdW-DF2 made the structures and vibrations, from starts that learned potentials proposed, and r²SCAN+rVV10, optB88-vdW and RPBE are single points on those structures. optB88-vdW is close kin to rev-vdW-DF2, so their agreement shows little, and RPBE has no dispersion, so it binds large fragments too weakly. A star marks what is adsorbed. Each fragment is alone in its cell on a clean face, where a film that grows is crowded and rough. Energies are electronic, with no zero-point energy unless they say so. The slab is Al66Ti18, with its lowest 48 atoms held, in a cell of 1.40 nm² by 25 Å, with a dipole correction. Its k-mesh is 2×2 shifted for structures and 3×3 shifted for energies, which are extrapolated from a Gaussian smearing of 0.2 eV. Each energy had a search for lower electronic states. rev-vdW-DF2's also tested for a magnet, and the other methods have spin only where it found one. Wavenumbers are with the slab held still, so by the reduced mass the stretch of a bond to one of its atoms is too low, by up to about half where that atom is much the lighter. Reactants and products are each at their lowest found, and apart, from runs that aren't among those timed here. Free molecules and solids were relaxed in rev-vdW-DF2 too, in cells and meshes of their own, and each method has one cutoff for them and the slab. Atoms count as bonded within 1.22 times the sum of their covalent radii plus 0.1 Å, and hollows of different stacking aren't told apart.", "search": "The learned potential PET-MAD began 18 scans and 40 guesses with the bonds half made, and refined the lowest, which it also tried at 24 other places. Another learned potential climbed from 32 copies of the lowest tops. DFT tried 2 of the lowest paths, and a lower one may exist. Moves between sites and conformers are taken to be faster than the step. One calculator jumped between all these structures, which is the likely cause of any warning on its trajectory's energy.", "known_errors": ["Against 15 barriers of small molecules on Ru, Rh, Ir and NiAl, derived from measurements (three are those of functionals that match molecular beams, one of them RPBE), the mean absolute error was 0.41 eV (46% of the mean size) in rev-vdW-DF2, 0.50 (55%) in r²SCAN+rVV10, 0.35 (39%) in optB88-vdW and 0.16 (18%) in RPBE. On average rev-vdW-DF2 put the 7 from the gas 0.56 eV (77%) too low, the 5 splittings on the surface 0.29 eV (31%) too low and the 3 recombinations 0.28 eV (22%) too high. In rev-vdW-DF2, 29 differences between them of over 0.2 eV (0.87 on average) were 58% off, and 86% had the right sign. So rev-vdW-DF2 missed our pass mark (0.2 eV and 25%, with differences under 50% off and 85% right in sign). RPBE met it. Trends between faces are barely tested. No measured case had a halogen, a precursor or a large ligand, or was on Mo or a silicide.", "In all 26 whole reactions that were checked against tabulated enthalpies (of metal halides, carbonyls and RuO₄), all four methods put the way from the gaseous precursor to the film too far uphill, by a mean 1.6 to 1.9 eV a molecule (47% to 57% of the mean size). Their spread doesn't show this error, and how it's shared among the steps is unknown.", "A random 162 steps were searched again on PET-MAD alone, about three times as hard and from another seed. In rev-vdW-DF2 its top was over 0.1 eV lower (about 14% of a typical barrier) in 24, and that much higher in 11. Only 10 of the lower ones were converged saddles that lead to the products, and those were at most 0.5 eV lower.", "As a test of the program alone, VASP made r²SCAN+rVV10 single points on the same structures for 1099 steps of smaller fragments without spin. Its barriers differed from our DFT code's by a mean 0.004 eV (0.6% of their mean size), and by at most 0.03."], "outcome": "The top is a saddle that was converged on DFT's forces, with a negative curvature along its mode. DFT relaxations from its two sides gave the structures before and after it. Those could stop at 0.05 eV/Å, so either may be a shelf and no true minimum.", "top_above_the_reactants_eV": {"rev-vdW-DF2": 0.33, "r²SCAN+rVV10": 0.34, "optB88-vdW": 0.35, "RPBE": 0.38, "range": "0.05 eV, 14% of their mean size (0.02 eV without RPBE)"}, "top_above_the_free_molecule_eV": {"rev-vdW-DF2": -1.54, "r²SCAN+rVV10": -1.62, "optB88-vdW": -1.5, "RPBE": -0.61, "range": "1.01 eV, 77% of their mean size (0.12 eV without RPBE)", "signs": "agree"}, "reaction_energy_eV": {"rev-vdW-DF2": 0.31, "r²SCAN+rVV10": 0.36, "optB88-vdW": 0.31, "RPBE": 0.22, "range": "0.14 eV, 47% of their mean size (0.05 eV without RPBE)", "signs": "agree"}, "rates": {"about": "By transition-state theory, at kT/h over the highest in free energy of the top and the two sides, with no tunnelling, diffusion or count of equivalent paths. Where two fragments meet, a constant is per site, and is to be multiplied by both coverages. The adsorbate's atoms vibrate harmonically on a rigid slab, with imaginary modes and those under 50 cm⁻¹ raised to that, which understates the entropy of what is loosely bound.", "°C": [200, 300, 400], "forward": {"rev-vdW-DF2_zero_point_change_to_the_top_eV": -0.01, "rev-vdW-DF2_prefactor_over_the_top_at_300_°C_per_s": "1.3e+12", "log10_rate_constant_per_s": {"rev-vdW-DF2": [8.7, 9.3, 9.7], "r²SCAN+rVV10": [8.5, 9.2, 9.6], "optB88-vdW": [8.4, 9.1, 9.5], "RPBE": [8.2, 8.9, 9.3], "range": [0.5, 0.4, 0.4], "range_without_RPBE": [0.3, 0.2, 0.2]}}, "backward": {"rev-vdW-DF2_zero_point_change_to_the_top_eV": 0.0, "rev-vdW-DF2_prefactor_over_the_top_at_300_°C_per_s": "3.9e+11", "log10_rate_constant_per_s": {"rev-vdW-DF2": [11.3, 11.4, 11.4], "r²SCAN+rVV10": [11.8, 11.8, 11.7], "optB88-vdW": [11.1, 11.2, 11.3], "RPBE": [9.9, 10.2, 10.4], "range": [1.9, 1.6, 1.3], "range_without_RPBE": [0.7, 0.6, 0.4]}}, "from_the_gas": {"about": "Of an ideal gas that is trapped at every collision, and then either leaves or takes this step, on 15 sites a nm².", "collisions_per_site_and_s_at_10_Pa": [5700.0, 5200.0, 4800.0], "log10_chance_per_collision": {"rev-vdW-DF2": [0.0, 0.0, 0.0], "r²SCAN+rVV10": [0.0, 0.0, 0.0], "optB88-vdW": [0.0, 0.0, 0.0], "RPBE": [0.0, -0.3, -0.8], "range": [0.0, 0.3, 0.8], "range_without_RPBE": [0.0, 0.0, 0.0]}}}, "in_rev-vdW-DF2": {"apart": {"Al(CH3)Br2*": "Al to 4 Al and 1 Ti; Br to 1 Al (×2)", "AlBr2*": "Al to 4 Al and 1 Ti; Br to 1 Al (×2)", "CH3*": "C to 1 Al"}, "along_the_path": {"before": {"eV_against_the_top_on_the_structures_mesh": -0.04, "parting_Al1–C4_Å": 2.18, "bonded": "Al to 3 Al and 1 Ti; Br to 1 Al (×2); C to 1 Al"}, "top": {"eV_against_the_top_on_the_structures_mesh": 0.0, "parting_Al1–C4_Å": 2.66, "bonded": "Al to 4 Al and 1 Ti; Br to 1 Al (×2); C to 1 Al"}, "after": {"eV_against_the_top_on_the_structures_mesh": -0.05, "parting_Al1–C4_Å": 3.27, "bonded": "Al to 4 Al and 1 Ti; Br to 1 Al; C to 1 Al"}}, "at_the_top": {"bonds_to_the_slab_Å": {"Al1–Ti(s)": [2.63], "Al1–Al(s)": [2.72, 2.84, 2.94, 2.99], "Br2–Al(s)": [2.7], "Br3–Al(s)": [3.01], "C4–Al(s)": [2.07]}, "own_bonds_Å": {"Al1–Br2": 2.45, "Al1–Br3": 2.4, "C4–H5": 1.11, "C4–H6": 1.1, "C4–H7": 1.1}, "bader_charge_e": -1.35, "bader_charges_e": {"Al1": 0.95, "Br2": -0.79, "Br3": -0.77, "C4": -0.77, "H5": 0.02, "H6": -0.0, "H7": 0.0}, "work_function_eV": {"clean": 4.3, "with_it": 4.57}, "d_band_centre_of_the_bonded_atoms_when_clean_eV": 1.23, "largest_move_of_a_slab_atom_Å": 0.24, "wavenumbers_cm-1": "75i 22 43 50 81 91 110 126 176 217 321 328 408 578 630 1187 1374 1394 2904 2970 2993", "structure_Å": "Al1 0.00 0.00 1.34; Br2 -1.21 1.65 2.69; Br3 1.76 -0.85 2.73; C4 -1.58 -1.91 2.29; H5 -1.59 -2.99 2.53; H6 -0.89 -1.48 3.03; H7 -2.59 -1.51 2.51; Ti(s) 0.04 0.11 -1.29; Al(s) -1.38 -2.07 0.24; Al(s) 1.41 2.24 -0.05; Al(s) 1.44 -2.05 -0.01; Al(s) -1.37 2.27 0.07"}}, "notes": ["No barrier was sought between the gas and its adsorbed state."], "run_times": ["a search for a fragment's poses with the learned potential PET-MAD (91 atoms): 446 s on 16 vCPUs (AMD EPYC).", "a search for a step's saddles with the learned potential PET-MAD (91 atoms): 818 s on 16 vCPUs (Intel Xeon).", "rev-vdW-DF2 search for a saddle and its ends in our DFT code, with the learned potential PET-MAD choosing the steps, 2 runs (91 atoms): 257 to 640 s each on 16 vCPUs (AMD EPYC, Intel Xeon).", "rev-vdW-DF2 relaxation of a slab in our DFT code (84 atoms): 22 s on 16 vCPUs (AMD EPYC).", "rev-vdW-DF2 single point on a slab in our DFT code, with a search for lower electronic states, 3 runs (84 to 91 atoms): 16 to 583 s each on 16 vCPUs (AMD EPYC, Intel Xeon).", "r²SCAN+rVV10 single point on a slab in our DFT code, with a search for lower electronic states, 2 runs (84 to 91 atoms): 87 to 102 s each on 16 vCPUs (AMD EPYC).", "optB88-vdW single point on a slab in our DFT code, with a search for lower electronic states, 2 runs (84 to 91 atoms): 23 to 112 s each on 16 vCPUs (AMD EPYC, Intel Xeon).", "RPBE single point on a slab in our DFT code, with a search for lower electronic states, 2 runs (84 to 91 atoms): 21 to 29 s each on 16 vCPUs (AMD EPYC).", "searches for saddles and their ends with a learned potential, and not DFT (91 atoms): 38 s on one shared H100.", "rev-vdW-DF2 force constants of an adsorbate by finite differences in our DFT code, 2 runs (91 atoms): 748 to 788 s each on 16 vCPUs (Intel Xeon)."]}